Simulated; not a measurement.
{"formula": "Y2Cu2O5", "space_group": "Pna2_1", "property": "spontaneous polarisation and its reversal", "method": {"name": "r²SCAN, by the Berry phase along a path from a relaxed non-polar structure, at 0 K", "program": "The DFT code, with our own scripts for that structure, the path, the branch and the barrier", "known_error": "In our tests on 22 ferroelectric phases, the polarisation at 0 K was typically 28% from the one measured at finite temperature and usually too high, by half or more in all five with barriers under 5 meV per atom. At worst it was 6.6 times the measured one in SrBi₂Ta₂O₉ and 3.5 times in Sn₂P₂S₆, or 1.9 and 2.3 times other published values, which we took up only after seeing those misses. No measurement tests the barrier or the field."}, "notes": ["The polarisation is the change from the reference, a non-polar structure halfway to the reversed crystal, on the one branch that the Berry phase follows over 7 points of a path from there to the crystal, which are interpolated and not relaxed. It is the charge that this route carries, and one that moves other atoms, or turns whole molecules, can give another size or the opposite sign.", "The reference was relaxed with its symmetry held, and is given with its own axes, origin and order of sites.", "The reference is the top of the path. Another route could be easier.", "The search went on to far references, which take a large shear, or a shift of over 1.2 Å for some atom or 0.56 Å as a root mean square.", "Of six far references that were found, DFT was given only the two that a learned potential, PET-OMat, chose after relaxing each itself. No value here is the potential's.", "The remaining notes are on the crystal's structure and ground state.", "r²SCAN can choose the wrong magnetic order, or give one to a crystal that really has none."], "caution": "The crystal's structure or ground state is in some doubt; see the notes after the results.", "structure": {"cell": {"a": 10.804, "b": 3.506, "c": 12.451}, "sites": [["Y", "4a", 0.0429, 0.2203, 0], ["Y", "4a", 0.2074, 0.2194, 0.3281], ["Cu", "4a", 0.0116, 0.34, 0.7161], ["Cu", "4a", 0.2378, 0.1556, 0.6125], ["O", "4a", 0.075, 0.7264, 0.3545], ["O", "4a", 0.0725, 0.2775, 0.5666], ["O", "4a", 0.1248, 0.3467, 0.1641], ["O", "4a", 0.1754, 0.7234, 0.9743], ["O", "4a", 0.1768, 0.2164, 0.7625]], "relaxed_in": "r²SCAN", "starting_structure": "a measured one from the Crystallography Open Database"}, "values": {"spontaneous_polarisation_μC_per_cm2": 0.3, "switching_barrier_upper_bound_meV_per_atom": 21.6, "polar_well_depth_upper_bound_meV_per_atom": 21.6, "ideal_switching_field_upper_bound_MV_per_cm": null, "its_components_along_the_axes_μC_per_cm2": {"c": -0.3}, "quanta_between_branches_μC_per_cm2": {"c": 42.3}, "shifts_along_the_polarisation_Å": {"Y1": 0.01, "Y2": 0.0, "Cu1": -0.02, "Cu2": 0.02, "O1": -0.01, "O2": 0.01, "O3": 0.0, "O4": 0.01, "O5": -0.01}, "reference_band_gap_eV": 0.45, "reference_energy_above_the_crystal_meV_per_atom": 21.6, "reference_structure": {"space_group": "P2/c", "cell": {"a": 12.46, "b": 3.497, "c": 10.798, "beta": 90.32}, "sites": [["Y", "4g", 0.164, 0.0014, 0.4179], ["Y", "4g", 0.336, 0.4681, 0.1673], ["Cu", "4g", 0.0493, 0.4908, 0.1313], ["Cu", "4g", 0.4484, 0.0934, 0.8866], ["O", "2a", 0, 0, 0], ["O", "2f", 0.5, 0.5948, 0.25], ["O", "4g", 0.0964, 0.4981, 0.3052], ["O", "4g", 0.1884, 0.496, 0.0517], ["O", "4g", 0.3101, 0.027, 0.799], ["O", "4g", 0.4017, 0.0327, 0.551]]}}, "ground_state": {"method": "r²SCAN", "program": "dft", "energy_above_hull_meV_per_atom": 31, "magnetic_order": "antiferromagnetic"}, "notes_on_the_results": {"notes": ["The shifts of the crystal's sites run from the reference to the crystal, and are measured from the mean of the O atoms. The largest shift in any direction is 0.35 Å, of Cu.", "No switching field is given, since that needs a clear barrier, and a polarisation that is sizeable and grows steadily all along the path.", "The path has a gap at every point that was calculated.", "A far one, in space group P2_1/c, lies 102 meV per atom above the crystal. It gives no polarisation, since a point on the way to it came out with no gap, or one under 0.15 eV, which in a magnet may be a failing of the calculation.", "The remaining notes are on the crystal's structure and ground state.", "Without a U, the gap in r²SCAN of a compound with moments on an open d shell can be several times too narrow."]}, "run_times": {"this_property": ["r²SCAN relaxation, 8 runs (36 atoms, spin-polarised): from 27 s (24 k-points, 6 steps) to 3.0 min (24 k-points, 22 steps) on 16 vCPUs (AMD EPYC), summing to 12 min.", "r²SCAN single point, 2 runs (spin-polarised): 34 s (36 atoms, 96 k-points) and 39 s (18 atoms, 180 k-points) on 16 vCPUs (AMD EPYC).", "r²SCAN single point with band energies, 5 runs (spin-polarised): from 33 s (36 atoms, 96 k-points, bands at 17 k-points) to 3.2 min (36 atoms, 96 k-points, bands at 112 k-points) on 16 vCPUs, summing to 6.7 min.", "r²SCAN single point with Berry-phase polarisation, 18 runs (36 atoms, 42 k-points, spin-polarised): 3.1 to 12 min each on 16 vCPUs (AMD EPYC), summing to 88 min.", "The learned potential PET-OMat, screening of polarisation-switching paths (36 atoms, 6 paths): 45 s on 4 vCPUs (Intel Xeon).", "Together these used 29 vCPU-hours."]}}